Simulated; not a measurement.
{"material": "amorphous Ta₇₁Si₂₄Al₅ oxide", "nominal_atomic_percent": {"Al": 1.5, "O": 69.97, "Si": 7.21, "Ta": 21.32}, "how_its_cells_were_made": "The learned potential PET-MAD-S 1.6 cooled 6 melts of about 101 atoms (starting temperature 4100 to 4500 K) at 91 to 99 K/ps, with its pressure corrected to DFT's, to 45% of their starting temperature, and then to 300 K in a few ps. VASP, in r²SCAN+rVV10 without spin, then relaxed each glass's atoms and volume at 0 K. Springs kept the hot anions from pairing. So fast a quench leaves more disorder than a real glass has, and the composition may really crystallise or unmix.", "cell": "Number 6 of 6. One cell's values scatter about the glass's.", "atoms_in_the_cell": {"Al": 1, "O": 70, "Si": 8, "Ta": 21}, "structure": {"method": "A learned potential's quench, last relaxed in r²SCAN+rVV10 by our DFT code.", "cubic_cell_side_angstrom": 11.432, "positions_angstrom": {"Al": [[3.89, 11.22, 7.05]], "O": [[3.82, 4.67, 8.27], [4.19, 7.82, 1.88], [0.68, 5.2, 4.26], [1.22, 8.83, 3.15], [8.19, 7.43, 3.86], [3.48, 4.28, 1.61], [2.4, 6.4, 6.45], [6.17, 0.51, 3.54], [11.15, 0.91, 3.0], [7.29, 3.26, 9.05], [7.98, 2.67, 2.1], [10.19, 9.15, 3.85], [1.13, 1.8, 10.98], [2.58, 4.06, 10.55], [5.86, 5.48, 2.38], [4.76, 5.62, 10.57], [10.92, 3.32, 9.53], [6.44, 7.46, 0.57], [2.85, 1.14, 6.99], [9.56, 1.26, 8.83], [11.01, 11.02, 10.08], [8.67, 11.39, 2.4], [9.96, 1.42, 0.56], [8.92, 8.6, 1.27], [7.13, 0.56, 8.49], [0.75, 3.7, 1.78], [0.48, 10.61, 4.97], [3.99, 1.73, 4.25], [4.77, 10.81, 8.5], [6.44, 9.2, 2.92], [10.56, 8.08, 10.76], [8.56, 6.27, 10.68], [6.25, 3.26, 3.84], [5.51, 8.7, 5.77], [6.68, 10.71, 0.98], [2.16, 11.23, 3.14], [5.24, 1.59, 1.57], [8.22, 4.9, 4.3], [11.28, 5.69, 0.43], [4.93, 3.03, 10.11], [1.23, 1.66, 4.92], [8.6, 5.49, 1.65], [3.47, 7.86, 4.33], [3.03, 9.74, 6.52], [2.8, 1.64, 1.62], [5.35, 0.1, 5.97], [2.13, 6.48, 2.2], [5.01, 6.27, 6.25], [3.77, 5.06, 4.3], [0.13, 4.99, 7.39], [8.24, 10.09, 10.26], [4.0, 10.26, 1.51], [5.06, 3.28, 6.3], [10.05, 6.35, 5.53], [0.6, 8.01, 5.57], [7.46, 1.87, 6.08], [7.91, 10.1, 4.78], [4.2, 10.31, 3.94], [6.85, 4.23, 0.02], [0.5, 2.33, 7.39], [6.64, 6.43, 8.94], [5.5, 9.43, 10.57], [7.02, 9.07, 7.93], [7.64, 6.67, 6.28], [9.49, 3.38, 7.28], [10.73, 10.46, 1.2], [10.61, 6.82, 2.51], [2.29, 3.65, 6.12], [7.07, 1.63, 11.15], [4.46, 7.91, 7.98]], "Si": [[4.0, 4.37, 9.85], [8.54, 6.32, 5.0], [0.91, 0.4, 3.99], [0.25, 9.11, 4.43], [10.16, 0.38, 1.85], [1.76, 2.13, 6.37], [6.51, 2.97, 10.46], [10.98, 3.54, 7.91]], "Ta": [[3.08, 9.07, 2.94], [5.83, 2.03, 5.09], [9.91, 9.77, 11.02], [6.65, 6.06, 10.81], [6.27, 7.37, 7.39], [3.84, 4.71, 6.36], [7.44, 4.41, 2.64], [6.06, 10.19, 4.72], [3.58, 8.0, 6.32], [5.57, 9.17, 0.98], [7.02, 1.05, 1.57], [8.48, 9.12, 3.12], [0.46, 6.07, 5.86], [3.98, 5.73, 2.62], [6.46, 10.37, 9.14], [8.17, 2.08, 7.86], [10.83, 1.5, 10.3], [4.0, 0.66, 2.77], [2.1, 3.05, 0.68], [9.77, 6.75, 0.63], [0.54, 5.58, 2.3]]}}, "density": {"method": "The volume that VASP's r²SCAN+rVV10 gave after the learned potential's quench.", "known_error": "It was 4% from the measured density (root mean square) in 45 oxide glasses and dense films.", "g_per_cm3": 5.75}, "thermal_conductivity": {"method": "Calculated by the harmonic theory of Allen and Feldman, in r²SCAN+rVV10 without spin, by our plane-wave PAW DFT code. That relaxed the cell's atoms again at its volume, to 0.003 eV/Å, and found its force constants by perturbation theory, at 500 eV and Γ. They were interpolated to 4×4×4 wavevectors, with the long-ranged forces of the Born charges. A mode's diffusivity sums its couplings to the others by the heat flux, and we gave that sum's delta function a Gaussian's standard deviation of 1.2 meV, which is four spacings of the lower half of the modes. The modes have Bose–Einstein statistics, and the structure is frozen at every temperature. Anharmonicity, the long free paths of sound waves, any electrons' heat and a film's interfaces are left out.", "known_error": "It usually reads low, and it failed its check on films. For about 55 bulk oxide glasses at room temperature, it gave a median 0.8 of the measured value, and 0.65 to 1.1 for eight in ten. About a quarter of those were measured as diffusivities, which we multiplied by our own heat capacities. For 19 oxide and nitride films the median was 0.8 too, but that range was 0.5 to 1.6, and it predicted the changes between one laboratory's films no better than assuming none. In–Zn and In–Ga–Zn oxides read 0.45 to 0.75, and no oxide of Hf or Zr could be checked. Other temperatures are nearly unchecked, and the cold values can be much lower still, as Si₃N₄'s was at 100 K.", "at_300_k_w_per_m_k": 0.579, "along_x_y_and_z_at_300_k_w_per_m_k": [0.62, 0.59, 0.528], "by_temperature_w_per_m_k": {"100 K": 0.302, "150 K": 0.405, "200 K": 0.479, "250 K": 0.536, "300 K": 0.579, "400 K": 0.64, "500 K": 0.677, "600 K": 0.701}}, "dielectric_response": {"method": "Perturbation theory in r²SCAN+rVV10 by our DFT code, on a shifted 2×2×2 mesh, with the ions' part from the harmonic modes at Γ. One soft mode can dominate that part in a cell.", "known_error": "These weren't themselves checked against measurements. In 356 oxide cells both constants were a median 2% above those of a method in VASP, whose static constant erred by about 25% against measured oxides. That one was 1.6 to 1.8 times too high for five of nine films with much La or Zr, and only 0.4 to 0.6 of the four highest measured constants, those of Nb₂O₅, SrTa₂O₆, LaLuO₃ and a bismuth borate.", "electronic_dielectric_constant": 3.45, "static_dielectric_constant": 11.9, "mean_born_charges_e": {"Al": 3.15, "O": -2.23, "Si": 3.83, "Ta": 5.82}}, "run_times": ["r²SCAN+rVV10 relaxation, perturbation theory with a field and Allen–Feldman sums in our DFT code (100 atoms): 1,107 s on 16 vCPUs (AMD EPYC)."]}